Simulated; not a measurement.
{"formula": "SrO2", "space_group": "C2/c", "property": "dielectric response", "method": {"name": "r²SCAN perturbation theory, at 0 K", "program": "dft", "known_error": "In our tests against measurements, in r²SCAN, electronic permittivities of main-group and closed-shell compounds were typically 4% too high (65 crystals), and static ones under 20 were 4% off (85, mostly measured at room temperature)."}, "notes": ["The indices and the reflectance, at normal incidence, hold well below the gap and above the vibrations, and the polarisability is by Clausius and Mossotti's relation. A single permittivity is a mean over directions, and the single index and the reflectance follow from the mean electronic permittivity. The principal indices are listed lowest first, and the birefringence is their spread.", "Tensors have x along a and y in the plane of a and b, and a Born tensor is that of the atom at its site's listed position, with a row for each direction of the field.", "The listed frequencies are harmonic, at Γ and transverse, with each degenerate set given once. Stability away from Γ wasn't calculated.", "The remaining notes are on the crystal's structure and ground state.", "The gap in r²SCAN is typically 20 to 30% too narrow, by our tests."], "values": {"static_permittivity": 9.16, "electronic_permittivity": 3.11, "ionic_permittivity": 6.05, "refractive_index": 1.76, "principal_refractive_indices": [1.719, 1.731, 1.839], "birefringence": 0.12, "reflectance_below_the_gap": 0.076, "electronic_polarisability_Å3_per_formula_unit": 4.32, "static_permittivity_tensor": [[10.1, 0, 0.17], [0, 9.32, 0], [0.17, 0, 8.06]], "electronic_permittivity_tensor": [[3.38, 0, -0.03], [0, 3.0, 0], [-0.03, 0, 2.96]], "born_charges_e": [{"site": "Sr", "mean": 2.49, "tensor": [[2.43, 0, 0.04], [0, 2.5, 0], [0.13, 0, 2.54]]}, {"site": "O", "mean": -1.25, "tensor": [[-1.22, -0.14, -0.02], [-0.07, -1.25, -0.02], [-0.07, -0.03, -1.27]]}], "infrared_active_frequencies_cm-1": [154, 186, 242, 259, 262, 351], "permittivity_that_each_adds": [0.97, 1.67, 1.45, 1.13, 0.82, 0.01], "other_optical_frequencies_cm-1": [112, 114, 208, 255, 287, 305, 307, 879, 882], "highest_polar_longitudinal_frequency_cm-1": 411}, "measured": ["Measured on SrO2 (I4/mmm): highest zone-centre phonon 865 cm⁻¹ (powder, Raman)."], "structure": {"cell": {"a": 7.45, "b": 3.738, "c": 7.242, "beta": 119.56}, "sites": [["Sr", "4e", 0, 0.1773, 0.25], ["O", "8f", 0.171, 0.3242, 0.0245]], "relaxed_in": "r²SCAN", "starting_structure": "a calculated one from the Open Quantum Materials Database"}, "ground_state": {"method": "r²SCAN", "program": "dft", "energy_above_hull_meV_per_atom": 0, "magnetic_order": "none"}, "notes_on_the_results": {"notes": ["Of the 6.05 that the ions add to the mean permittivity, 1.67 comes from the vibration at 186 cm⁻¹ (kinetic energy 81% O and 19% Sr), 1.45 from that at 242 cm⁻¹ (77% O and 23% Sr) and 1.13 from that at 259 cm⁻¹ (81% O and 19% Sr). The lowest vibration that adds 0.1 or more is at 154 cm⁻¹ (93% O), and adds 0.97. The polar vibrations' mean frequency, weighted by what each adds and taken over inverse squares, is 206 cm⁻¹.", "The lowest optical vibration's kinetic energy is 96% Sr, and the highest one's 100% O.", "The structure's symmetry forbids piezoelectricity."]}, "run_times": {"this_property": ["r²SCAN DFPT Γ-point phonons, permittivity and Born charges with their ground state (6 atoms, 108 k-points, further k-points of its own for the field's response): 12 s on 16 vCPUs (AMD EPYC)."]}}